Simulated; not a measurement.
{"series": "Core levels of the products of the adsorption of the monoaminosilanes on bare amorphous InGaZnO₄", "what_changes": "the amino group", "about": "These values are gathered from the members' own records, and the series may have further members that aren't given here. A pair of members is compared in the methods that have both. The methods disagree on it if two put it in opposite orders, each by more than any stated margin, and it's otherwise too close to tell if one is within that margin. Signs are counted likewise. A percentage is null where the mean size is within the margin. Agreement between methods doesn't show that they're right.", "quantities": [{"quantity": "Si 2p3/2 binding energy from the clean face's vacuum level, in eV", "methods_and_checks": ["Plane-wave PAW DFT in VASP 6.6.1, as the difference of total energies with and without a core hole, corrected on a surface for the hole's periodic images. Each functional takes the same structure, which r²SCAN+rVV10 in our DFT code relaxed, mostly from a learned potential's proposal. Each element's binding energies are tied to one measured line, so the functionals' agreement on their size shows little, and it's their changes between members that test them. The runs have a frozen core, and on our test molecules r²SCAN's 2p shifts of Al, Si, P and S were on average 6 to 7% larger than all-electron PySCF's, by up to 0.6 eV, and some metals' were off by as large a share or more. A small shift whose initial- and final-state parts nearly cancel can be off by a larger one. A member with unlike atoms of an element gives the sort that its note names. Unless the quantity names an element, that atom can be of another element from one member to the next, as the one that binds comes first. Outside metals each face has its own zero, its vacuum level, so a change of binding energy between faces includes that of their potentials, and spectra wouldn't show it as it stands. Members can differ in their site and coverage, and their own records have the known errors."], "members": [{"member": "SiH3(NMe2)", "note": "2p3/2 of Si in C2H8NSi, bonded to 2 H and N, and to O of the surface; its sort is unchecked against measurements", "r²SCAN": 107.51, "HSE06": 107.6, "PBEsol": 107.37}, {"member": "SiH3(NiPr2)", "note": "2p3/2 of Si in C6H16NSi, bonded to 2 H and N, and to O of the surface; its sort is unchecked against measurements", "r²SCAN": 107.61, "HSE06": 107.7, "PBEsol": 107.47}, {"member": "SiH3(NSi2H6)", "note": "2p3/2 of Si in H8NSi3, bonded to 2 H and N, and to O of the surface; its sort is unchecked against measurements", "r²SCAN": 107.67, "HSE06": 107.76, "PBEsol": 107.49}], "agreement": {"margin": 0.1, "all methods": {"on_each_member's_sign": {"agree": 3, "disagree": 0}, "on_each_pair's_order": {"agree": 1, "disagree": 0, "too_close_to_tell": 2}}, "HSE06 against r²SCAN": {"on_each_member's_sign": {"agree": 3, "disagree": 0}, "on_each_pair's_order": {"agree": 1, "disagree": 0, "too_close_to_tell": 2}, "mean_difference": 0.09, "mean_absolute_difference_as_percent_of_the_mean_size": 0.1, "mean_absolute_difference_in_changes_between_members_as_percent_of_their_mean_size": 0.0}, "PBEsol against r²SCAN": {"on_each_member's_sign": {"agree": 3, "disagree": 0}, "on_each_pair's_order": {"agree": 1, "disagree": 0, "too_close_to_tell": 2}, "mean_difference": -0.153, "mean_absolute_difference_as_percent_of_the_mean_size": 0.1, "mean_absolute_difference_in_changes_between_members_as_percent_of_their_mean_size": 25.0}}}, {"quantity": "shift of the named atom's line from the free molecule's, in eV", "methods_and_checks": ["Plane-wave PAW DFT in VASP 6.6.1, as the difference of total energies with and without a core hole, corrected on a surface for the hole's periodic images. Each functional takes the same structure, which r²SCAN+rVV10 in our DFT code relaxed, mostly from a learned potential's proposal. Each element's binding energies are tied to one measured line, so the functionals' agreement on their size shows little, and it's their changes between members that test them. The runs have a frozen core, and on our test molecules r²SCAN's 2p shifts of Al, Si, P and S were on average 6 to 7% larger than all-electron PySCF's, by up to 0.6 eV, and some metals' were off by as large a share or more. A small shift whose initial- and final-state parts nearly cancel can be off by a larger one. A member with unlike atoms of an element gives the sort that its note names. Unless the quantity names an element, that atom can be of another element from one member to the next, as the one that binds comes first. Outside metals each face has its own zero, its vacuum level, so a change of binding energy between faces includes that of their potentials, and spectra wouldn't show it as it stands. Members can differ in their site and coverage, and their own records have the known errors."], "members": [{"member": "SiH3(NMe2)", "note": "2p3/2 of Si in C2H8NSi, bonded to 2 H and N, and to O of the surface; counted from free SiH3(NMe2)'s Si bonded to 3 H and N; its sort is unchecked against measurements", "r²SCAN": 0.8, "HSE06": 0.87, "PBEsol": 0.69}, {"member": "SiH3(NiPr2)", "note": "2p3/2 of Si in C6H16NSi, bonded to 2 H and N, and to O of the surface; counted from free SiH3(NiPr2)'s Si bonded to 3 H and N; its sort is unchecked against measurements", "r²SCAN": 1.2, "HSE06": 1.26, "PBEsol": 1.09}, {"member": "SiH3(NSi2H6)", "note": "2p3/2 of Si in H8NSi3, bonded to 2 H and N, and to O of the surface; counted from free SiH3(NSi2H6)'s Si bonded to 3 H and N; its sort is unchecked against measurements", "r²SCAN": 0.51, "HSE06": 0.6, "PBEsol": 0.38}], "agreement": {"margin": 0.1, "all methods": {"on_each_member's_sign": {"agree": 3, "disagree": 0}, "on_each_pair's_order": {"agree": 3, "disagree": 0}}, "HSE06 against r²SCAN": {"on_each_member's_sign": {"agree": 3, "disagree": 0}, "on_each_pair's_order": {"agree": 3, "disagree": 0}, "mean_difference": 0.0733, "mean_absolute_difference_as_percent_of_the_mean_size": 8.8, "mean_absolute_difference_in_changes_between_members_as_percent_of_their_mean_size": 4.3}, "PBEsol against r²SCAN": {"on_each_member's_sign": {"agree": 3, "disagree": 0}, "on_each_pair's_order": {"agree": 3, "disagree": 0}, "mean_difference": -0.117, "mean_absolute_difference_as_percent_of_the_mean_size": 13.9, "mean_absolute_difference_in_changes_between_members_as_percent_of_their_mean_size": 2.9}}}, {"quantity": "N 1s binding energy from the clean face's vacuum level, in eV", "methods_and_checks": ["Plane-wave PAW DFT in VASP 6.6.1, as the difference of total energies with and without a core hole, corrected on a surface for the hole's periodic images. Each functional takes the same structure, which r²SCAN+rVV10 in our DFT code relaxed, mostly from a learned potential's proposal. Each element's binding energies are tied to one measured line, so the functionals' agreement on their size shows little, and it's their changes between members that test them. The runs have a frozen core, and on our test molecules r²SCAN's 2p shifts of Al, Si, P and S were on average 6 to 7% larger than all-electron PySCF's, by up to 0.6 eV, and some metals' were off by as large a share or more. A small shift whose initial- and final-state parts nearly cancel can be off by a larger one. A member with unlike atoms of an element gives the sort that its note names. Unless the quantity names an element, that atom can be of another element from one member to the next, as the one that binds comes first. Outside metals each face has its own zero, its vacuum level, so a change of binding energy between faces includes that of their potentials, and spectra wouldn't show it as it stands. Members can differ in their site and coverage, and their own records have the known errors."], "members": [{"member": "SiH3(NMe2)", "note": "1s of N in C2H8NSi, bonded to 2 C and Si, and to Zn of the surface; its sort is unchecked against measurements", "r²SCAN": 405.52, "HSE06": 405.62, "PBEsol": 405.59}, {"member": "SiH3(NiPr2)", "note": "1s of N in C6H16NSi, bonded to 2 C and Si, and to Ga of the surface; its sort is unchecked against measurements", "r²SCAN": 405.64, "HSE06": 405.8, "PBEsol": 405.72}, {"member": "SiH3(NSi2H6)", "note": "1s of N in H8NSi3, bonded to 3 Si, and to Zn of the surface; its sort is unchecked against measurements", "r²SCAN": 404.62, "HSE06": 404.73, "PBEsol": 404.64}], "agreement": {"margin": 0.1, "all methods": {"on_each_member's_sign": {"agree": 3, "disagree": 0}, "on_each_pair's_order": {"agree": 3, "disagree": 0}}, "HSE06 against r²SCAN": {"on_each_member's_sign": {"agree": 3, "disagree": 0}, "on_each_pair's_order": {"agree": 3, "disagree": 0}, "mean_difference": 0.123, "mean_absolute_difference_as_percent_of_the_mean_size": 0.0, "mean_absolute_difference_in_changes_between_members_as_percent_of_their_mean_size": 5.9}, "PBEsol against r²SCAN": {"on_each_member's_sign": {"agree": 3, "disagree": 0}, "on_each_pair's_order": {"agree": 3, "disagree": 0}, "mean_difference": 0.0567, "mean_absolute_difference_as_percent_of_the_mean_size": 0.0, "mean_absolute_difference_in_changes_between_members_as_percent_of_their_mean_size": 5.9}}}, {"quantity": "C 1s binding energy from the clean face's vacuum level, in eV", "methods_and_checks": ["Plane-wave PAW DFT in VASP 6.6.1, as the difference of total energies with and without a core hole, corrected on a surface for the hole's periodic images. Each functional takes the same structure, which r²SCAN+rVV10 in our DFT code relaxed, mostly from a learned potential's proposal. Each element's binding energies are tied to one measured line, so the functionals' agreement on their size shows little, and it's their changes between members that test them. The runs have a frozen core, and on our test molecules r²SCAN's 2p shifts of Al, Si, P and S were on average 6 to 7% larger than all-electron PySCF's, by up to 0.6 eV, and some metals' were off by as large a share or more. A small shift whose initial- and final-state parts nearly cancel can be off by a larger one. A member with unlike atoms of an element gives the sort that its note names. Unless the quantity names an element, that atom can be of another element from one member to the next, as the one that binds comes first. Outside metals each face has its own zero, its vacuum level, so a change of binding energy between faces includes that of their potentials, and spectra wouldn't show it as it stands. Members can differ in their site and coverage, and their own records have the known errors."], "members": [{"member": "SiH3(NMe2)", "note": "1s of C in C2H8NSi, bonded to 3 H and N; the mean of 1 at 291.84 and 1 at 292.09 in r²SCAN; its sort is unchecked against measurements", "r²SCAN": 291.96, "HSE06": 292.06, "PBEsol": 291.83}, {"member": "SiH3(NiPr2)", "note": "1s of C in C6H16NSi, bonded to H, 2 C and N; its sort is unchecked against measurements", "r²SCAN": 292.07, "HSE06": 292.18, "PBEsol": 292.02}], "agreement": {"margin": 0.1, "all methods": {"on_each_member's_sign": {"agree": 2, "disagree": 0}, "on_each_pair's_order": {"agree": 1, "disagree": 0}}, "HSE06 against r²SCAN": {"on_each_member's_sign": {"agree": 2, "disagree": 0}, "on_each_pair's_order": {"agree": 1, "disagree": 0}, "mean_difference": 0.105, "mean_absolute_difference_as_percent_of_the_mean_size": 0.0, "mean_absolute_difference_in_changes_between_members_as_percent_of_their_mean_size": 9.1}, "PBEsol against r²SCAN": {"on_each_member's_sign": {"agree": 2, "disagree": 0}, "on_each_pair's_order": {"agree": 1, "disagree": 0}, "mean_difference": -0.09, "mean_absolute_difference_as_percent_of_the_mean_size": 0.0, "mean_absolute_difference_in_changes_between_members_as_percent_of_their_mean_size": 72.7}}}, {"quantity": "shift from the substrate's own line, of a surface atom that the species has changed, in eV", "methods_and_checks": ["Plane-wave PAW DFT in VASP 6.6.1, as the difference of total energies with and without a core hole, corrected on a surface for the hole's periodic images. Each functional takes the same structure, which r²SCAN+rVV10 in our DFT code relaxed, mostly from a learned potential's proposal. Each element's binding energies are tied to one measured line, so the functionals' agreement on their size shows little, and it's their changes between members that test them. The runs have a frozen core, and on our test molecules r²SCAN's 2p shifts of Al, Si, P and S were on average 6 to 7% larger than all-electron PySCF's, by up to 0.6 eV, and some metals' were off by as large a share or more. A small shift whose initial- and final-state parts nearly cancel can be off by a larger one. A member with unlike atoms of an element gives the sort that its note names. Unless the quantity names an element, that atom can be of another element from one member to the next, as the one that binds comes first. Outside metals each face has its own zero, its vacuum level, so a change of binding energy between faces includes that of their potentials, and spectra wouldn't show it as it stands. Members can differ in their site and coverage, and their own records have the known errors."], "members": [{"member": "SiH3(NMe2)", "note": "2p3/2 of surface Zn bonded to 3 O, and to N of the species; its sort is unchecked against measurements", "r²SCAN": 0.12, "HSE06": 0.12, "PBEsol": 0.15}, {"member": "SiH3(NiPr2)", "note": "1s of surface O bonded to Ga, and to Si of the species; its sort is unchecked against measurements", "r²SCAN": 1.16, "HSE06": 1.16, "PBEsol": 1.12}, {"member": "SiH3(NSi2H6)", "note": "2p3/2 of surface Zn bonded to 3 O, and to N of the species; its sort is unchecked against measurements", "r²SCAN": 0.31, "HSE06": 0.29, "PBEsol": 0.31}], "agreement": {"margin": 0.1, "all methods": {"on_each_member's_sign": {"agree": 3, "disagree": 0}, "on_each_pair's_order": {"agree": 3, "disagree": 0}}, "HSE06 against r²SCAN": {"on_each_member's_sign": {"agree": 3, "disagree": 0}, "on_each_pair's_order": {"agree": 3, "disagree": 0}, "mean_difference": -0.00667, "mean_absolute_difference_as_percent_of_the_mean_size": 1.3, "mean_absolute_difference_in_changes_between_members_as_percent_of_their_mean_size": 1.9}, "PBEsol against r²SCAN": {"on_each_member's_sign": {"agree": 3, "disagree": 0}, "on_each_pair's_order": {"agree": 3, "disagree": 0}, "mean_difference": -0.00333, "mean_absolute_difference_as_percent_of_the_mean_size": 4.4, "mean_absolute_difference_in_changes_between_members_as_percent_of_their_mean_size": 6.7}}}]}